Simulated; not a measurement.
{"formula": "CrAsO4", "space_group": "Imma", "property": "electric field gradients and quadrupole couplings", "method": {"name": "r²SCAN+U (U = 1 eV on Cr)", "program": "dft", "known_error": "In our tests on 74 crystals, none a known magnet or with a U, 83 quadrupole couplings lay typically 10% from the measured ones, but small ones can be far off, and in four salts with nearly degenerate d orbitals Fe's Mössbauer splittings were mostly 1.6 to 3 times too large."}, "notes": ["The gradients are for atoms at rest. Vzz is the tensor's principal value of largest size. A coupling is the size of eQVzz/h, for the isotope's tabulated quadrupole moment Q (Stone, IAEA, INDC(NDS)-0833, 2021). A site's number counts its element's sites in the structure's order.", "The gradients are those of the magnetic state, whose order, uneven filling of the orbitals or slight distortion can give a site a gradient or an asymmetry that the structure's symmetry forbids. Where it makes a site's atoms differ, the largest is given. An NQR line leaves out the hyperfine field of that order, which would split it.", "The remaining notes are on the crystal's structure and ground state.", "A real form can lie above another if it is made at high pressure or temperature. DFT can also misrank two forms, as r²SCAN puts rutile above anatase, and hcp Co above bcc.", "In our tests on oxides, the gap in r²SCAN with a U missed measured ones by 0.5 eV on average, and was about as often too wide as too narrow.", "r²SCAN+U can choose the wrong magnetic order, or give one to a crystal that really has none."], "caution": "Some of these results are doubtful; see the notes after them.", "values": {"sites": {"Cr1": {"Vzz_1e21_V_per_m2": 1.23, "asymmetry": 0.57, "isotope": "53Cr", "quadrupole_coupling_size_MHz": 4.46, "highest_NQR_line_MHz": 2.35}, "Cr2": {"Vzz_1e21_V_per_m2": -3.26, "asymmetry": 0.58, "isotope": "53Cr", "quadrupole_coupling_size_MHz": 11.8, "highest_NQR_line_MHz": 6.23}, "As1": {"Vzz_1e21_V_per_m2": -7.61, "asymmetry": 0.33, "Vzz_axis": "along b", "isotope": "75As", "quadrupole_coupling_size_MHz": 57.2, "highest_NQR_line_MHz": 29.1}, "As2": {"Vzz_1e21_V_per_m2": -12.1, "asymmetry": 0.85, "Vzz_axis": "at 33° to its shortest bond (to O)", "isotope": "75As", "quadrupole_coupling_size_MHz": 91.3, "highest_NQR_line_MHz": 50.8}, "O1": {"Vzz_1e21_V_per_m2": 14.3, "asymmetry": 0.31, "isotope": "17O", "quadrupole_coupling_size_MHz": 8.85, "highest_NQR_line_MHz": 2.61}, "O2": {"Vzz_1e21_V_per_m2": 12.1, "asymmetry": 0.75, "isotope": "17O", "quadrupole_coupling_size_MHz": 7.46, "highest_NQR_line_MHz": 2.06}, "O3": {"Vzz_1e21_V_per_m2": 10.8, "asymmetry": 0.98, "isotope": "17O", "quadrupole_coupling_size_MHz": 6.68, "highest_NQR_line_MHz": 1.77}, "O4": {"Vzz_1e21_V_per_m2": 14.8, "asymmetry": 0.26, "isotope": "17O", "quadrupole_coupling_size_MHz": 9.14, "highest_NQR_line_MHz": 2.7}}}, "structure": {"cell": {"a": 10.622, "b": 13.338, "c": 6.499}, "sites": [["Cr", "4a", 0, 0, 0], ["Cr", "8g", 0.25, 0.1357, 0.25], ["As", "4e", 0, 0.25, 0.061], ["As", "8g", 0.25, 0.5742, 0.25], ["O", "8h", 0, 0.144, 0.9248], ["O", "8i", 0.1287, 0.25, 0.2199], ["O", "16j", 0.1357, 0.0184, 0.2078], ["O", "16j", 0.2146, 0.1414, 0.5452]], "relaxed_in": "r²SCAN+U (U = 1 eV on Cr)", "starting_structure": "a calculated one from the Materials Project"}, "ground_state": {"method": "r²SCAN+U", "program": "dft", "energy_above_hull_meV_per_atom": 17, "magnetic_order": "ferrimagnetic", "kind_of_order_is_decided_in_this_method": false}, "notes_on_the_results": {"notes": ["By Löwdin's projections, As1's p orbital along the axis of Vzz holds 0.66 electrons, and the two across it 0.65 each on average; As2's p orbital along the axis of Vzz holds 0.67 electrons, and the two across it 0.65 each on average. These counts move charge from anions to cations, so they compare only between sites with like neighbours, and to about 0.03 electron. In our tests an imbalance of under 0.2 electron followed the gradient poorly.", "Where the asymmetry is near 1, Vzz's sign and axis say little.", "The remaining notes are on the crystal's structure and ground state.", "The crystal lies 17 meV per atom above another structure of this formula, one from our own calculations in space group Pbcn.", "The magnetic order is undecided, since the lowest states are too close to rank with confidence.", "The gap depends on the order: in r²SCAN+U and on the same k-points, another state, with opposed spins and no net moment, has a gap that is 0.16 eV narrower."]}, "run_times": {"this_property": ["r²SCAN+U single point with electric field gradients (36 atoms, 96 k-points, spin-polarised): 79 s on 16 vCPUs (AMD EPYC).", "r²SCAN+U single point (36 atoms, 96 k-points, spin-polarised): 88 s on 16 vCPUs (AMD EPYC).", "Together these used 45 vCPU-minutes."]}}